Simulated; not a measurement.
{"formula": "ZnF2", "space_group": "Pbcn", "property": "phonon spectrum", "method": {"name": "harmonic phonons by finite displacements in r²SCAN", "program": "The DFT code for the forces and phonopy 4.13 for the interpolation, with our own scripts for the force constants and sums", "known_error": "In our tests of r²SCAN on insulators without moments, the highest optical frequency at Γ, without any longitudinal shift, was typically 1.3% from the measured one (91 crystals) and the entropy at 298 K 1.2% (62), with nine in ten within about 6 and 4%, but one soft polar mode was 30% too low."}, "notes": ["The force constants are from frozen waves at 9 distinct wavevectors, on a superlattice that is at least 13 Å across.", "The LO–TO splitting is from Born charges and ε∞ found by perturbation theory with r²SCAN.", "The sums over the modes are given whether or not the crystal survives to each temperature, and leave out anharmonicity and thermal expansion.", "An instability between the calculated wavevectors could be missed, as could a weak one to a uniform strain.", "The Debye temperature is that of a Debye spectrum with the same mean frequency, and can lie far from the usual one, which rests on the sound waves.", "The dispersion's lines are in the reciprocal axes of the conventional cell, and run from Γ up to the wave that doubles the primitive cell. A point with * is interpolated, which is least sure for the lowest branches, and can make a real mode imaginary. At ζ = 0 the longitudinal modes have their shift for that direction.", "Wavevectors q are in the reciprocal axes of the conventional cell.", "The remaining notes are on the crystal's structure and ground state.", "The gap of a halide in r²SCAN is typically 25 to 35% too narrow, by our tests."], "structure": {"cell": {"a": 4.675, "b": 5.659, "c": 5.138}, "sites": [["Zn", "4c", 0, 0.162, 0.25], ["F", "8d", 0.2315, 0.1121, 0.5804]], "relaxed_in": "r²SCAN", "starting_structure": "a calculated one from the Materials Project"}, "values": {"has_imaginary_modes": false, "highest_frequency_cm-1": 512, "optical_frequencies_at_gamma_cm-1": [115, 120, 121, 133, 141, 150, 167, 167, 191, 192, 194, 206, 208, 215, 228, 239, 266, 271, 280, 288, 307, 316, 324, 334, 337, 341, 388, 416, 423, 424, 441, 458, 512], "frequencies_at_zone_boundary_cm-1": {"q = (1/2, 1/2, 0)": [69, 69, 107, 107, 127, 127, 139, 139, 162, 162, 177, 177, 185, 185, 213, 213, 234, 234, 261, 261, 282, 282, 293, 293, 328, 328, 335, 335, 360, 360, 440, 440, 447, 447, 493, 493], "q = (0, 1/2, 0)": [72, 72, 90, 90, 132, 132, 141, 141, 175, 175, 175, 175, 202, 202, 211, 211, 246, 246, 247, 247, 273, 273, 286, 286, 317, 317, 365, 365, 377, 377, 429, 429, 437, 437, 501, 501], "q = (0, 0, 1/2)": [77, 77, 87, 87, 117, 117, 127, 127, 163, 163, 164, 164, 205, 205, 224, 224, 232, 232, 254, 254, 261, 261, 273, 273, 314, 314, 356, 356, 400, 400, 412, 412, 468, 468, 493, 493], "q = (1/2, 0, 1/2)": [85, 85, 85, 85, 123, 123, 123, 123, 174, 174, 174, 174, 203, 203, 203, 203, 241, 241, 241, 241, 302, 302, 302, 302, 333, 333, 333, 333, 368, 368, 368, 368, 487, 487, 487, 487], "q = (1/2, 0, 0)": [92, 92, 101, 101, 128, 128, 132, 132, 170, 170, 174, 174, 198, 198, 202, 202, 239, 239, 247, 247, 250, 250, 301, 301, 304, 304, 352, 352, 367, 367, 397, 397, 476, 476, 509, 509], "q = (1/2, 1/2, 1/2)": [100, 100, 100, 100, 117, 117, 117, 117, 158, 158, 158, 158, 202, 202, 202, 202, 262, 262, 262, 262, 284, 284, 284, 284, 342, 342, 342, 342, 387, 387, 387, 387, 474, 474, 474, 474], "q = (0, 1/2, 1/2)": [102, 102, 102, 102, 129, 129, 129, 129, 176, 176, 176, 176, 203, 203, 203, 203, 242, 242, 242, 242, 282, 282, 282, 282, 342, 342, 342, 342, 384, 384, 384, 384, 485, 485, 485, 485]}, "dispersion_cm-1": {"(ζ, 0, 0)": {"ζ = 0": [0, 0, 0, 115, 120, 121, 133, 141, 162, 167, 191, 192, 194, 206, 208, 209, 215, 228, 239, 266, 271, 280, 288, 307, 316, 334, 337, 339, 341, 416, 423, 424, 441, 458, 507, 512], "ζ = 1/4*": [50, 56, 88, 114, 119, 125, 125, 144, 159, 164, 179, 190, 190, 201, 213, 217, 223, 238, 242, 243, 264, 266, 289, 297, 316, 326, 338, 342, 367, 387, 403, 416, 454, 476, 507, 511], "ζ = 1/2": [92, 92, 101, 101, 128, 128, 132, 132, 170, 170, 174, 174, 198, 198, 202, 202, 239, 239, 247, 247, 250, 250, 301, 301, 304, 304, 352, 352, 367, 367, 397, 397, 476, 476, 509, 509]}, "(0, ζ, 0)": {"ζ = 0": [0, 0, 0, 115, 120, 121, 133, 141, 150, 167, 167, 191, 194, 206, 208, 215, 228, 239, 241, 266, 271, 280, 288, 307, 316, 324, 337, 341, 388, 416, 423, 424, 426, 458, 490, 512], "ζ = 1/4*": [38, 44, 78, 112, 117, 124, 135, 143, 148, 175, 180, 186, 197, 200, 210, 216, 236, 239, 251, 260, 266, 274, 288, 295, 302, 333, 351, 353, 378, 402, 417, 428, 438, 449, 493, 510], "ζ = 1/2": [72, 72, 90, 90, 132, 132, 141, 141, 175, 175, 175, 175, 202, 202, 211, 211, 246, 246, 247, 247, 273, 273, 286, 286, 317, 317, 365, 365, 377, 377, 429, 429, 437, 437, 501, 501]}, "(0, 0, ζ)": {"ζ = 0": [0, 0, 0, 115, 121, 133, 134, 141, 150, 167, 167, 191, 192, 194, 206, 208, 215, 239, 256, 266, 271, 280, 288, 307, 316, 324, 334, 337, 388, 416, 423, 424, 441, 458, 487, 512], "ζ = 1/4*": [40, 45, 84, 112, 126, 129, 133, 136, 137, 142, 155, 180, 195, 199, 224, 231, 233, 249, 251, 263, 264, 273, 275, 284, 284, 335, 343, 357, 394, 409, 412, 419, 450, 474, 482, 507], "ζ = 1/2": [77, 77, 87, 87, 117, 117, 127, 127, 163, 163, 164, 164, 205, 205, 224, 224, 232, 232, 254, 254, 261, 261, 273, 273, 314, 314, 356, 356, 400, 400, 412, 412, 468, 468, 493, 493]}}, "density_of_states": {"bin_width_cm-1": 40, "percent_of_modes": [0, 3, 10, 12, 12, 10, 12, 10, 8, 7, 4, 5, 6]}, "mean_frequency_cm-1": 258, "mean_frequency_by_element_cm-1": {"Zn": 189, "F": 292}, "debye_temperature_of_the_mean_frequency_K": 495, "widest_gap_cm-1": 0, "zero_point_energy_meV_per_atom": 48.0, "vibrational_free_energy_meV_per_atom": {"50 K": 48, "100 K": 46, "200 K": 34, "298 K": 13, "600 K": -91, "1000 K": -288}, "vibrational_entropy_J_per_K_mol_atoms": {"50 K": 1.5, "100 K": 6.3, "200 K": 16.4, "298 K": 24.5, "600 K": 40.6, "1000 K": 53.0}, "isochoric_heat_capacity_J_per_K_mol_atoms": {"50 K": 3.7, "100 K": 10.6, "200 K": 18.5, "298 K": 21.6, "600 K": 24.0, "1000 K": 24.6}, "isochoric_specific_heat_at_298_K_J_per_g_K": 0.626, "mean_on_site_force_constant_N_per_m": {"Zn": 173, "F": 111}, "rms_displacement_along_one_axis_at_298_K_Å": {"Zn": 0.086, "F": 0.103}, "rms_displacement_along_one_axis_at_0_K_Å": {"Zn": 0.042, "F": 0.062}, "rms_displacement_by_axis_at_298_K_Å": {"Zn": {"a": 0.089, "b": 0.087, "c": 0.083}, "F": {"a": 0.106, "b": 0.103, "c": 0.099}}}, "measured": ["Measured on ZnF2 (rutile, P42/mnm): Debye temperature 294 K (from Moessbauer effect, Zn-67 Moessbauer).", "Measured on ZnF2 (rutile, P42/mnm): Debye temperature 416.9 K (298 K, from elastic constants, Hill average of single-crystal constants).", "Measured on ZnF2 (rutile, P42/mnm): heat capacity 65.73 J/(mol K) (296 K).", "Measured on ZnF2 (P42/mnm): heat capacity 65.65 J/(mol K) (298.15 K).", "Measured on ZnF2 (rutile, P42/mnm): highest zone-centre phonon 522 cm⁻¹ (B2g Raman).", "Measured on ZnF2 (rutile, P42/mnm): highest zone-centre phonon 522 cm⁻¹ (single crystal, B2g, Raman).", "Measured on ZnF2 (P42/mnm): standard entropy 73.68 J/(mol K) (298 K).", "Measured on ZnF2 (P42/mnm): standard entropy 73.7 J/(mol K), or 24.6 J/(K·mol of atoms) (298 K)."], "ground_state": {"method": "r²SCAN", "program": "dft", "energy_above_hull_meV_per_atom": 0, "magnetic_order": "none"}, "notes_on_the_results": {"notes": ["The optical frequencies at Γ are without the shift of the longitudinal modes, which takes none above the highest.", "The zone's boundary is listed only where a wave doubles the cell. The softest mode there has 82% of its kinetic energy on Zn and 18% on F. Zn moves furthest.", "The spectrum has no gap wider than 6 cm⁻¹."]}, "run_times": {"this_property": ["r²SCAN single point, 11 runs (12 atoms, 128 k-points): 10 to 20 s each on 4 vCPUs (AMD EPYC), summing to 3.1 min.", "r²SCAN single point, 53 runs: from 9 s (24 atoms, 64 k-points) to 37 s (48 atoms, 32 k-points) on 16 vCPUs (AMD EPYC), summing to 15 min.", "r²SCAN DFPT permittivity and Born charges with their ground state (12 atoms, 72 k-points, further k-points of its own for the field's response): 15 s on 16 vCPUs (AMD EPYC).", "phonopy, phonon spectrum and thermal properties from given force constants (12 atoms): 3 s on 4 vCPUs (AMD EPYC).", "phonopy, phonon density of states from given force constants (12 atoms): 2 s on 4 vCPUs (AMD EPYC).", "phonopy, phonon dispersion from given force constants (12 atoms): 2 s on 4 vCPUs (AMD EPYC).", "Together these used 4.3 vCPU-hours."]}}